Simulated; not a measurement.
{"formula": "Ta2V3Co", "space_group": "R-3m", "property": "magnetic ground state among collinear orders", "method": {"name": "r²SCAN", "program": "dft", "known_error": "On metals of V to Ni other than oxides and halides in our tests, it told rightly whether a magnet has a net moment or is an antiferromagnet in 82 of 96, made strong magnets' net moments 14% too large on average, and gave moments to 13 of 22 that have no magnetic order. Its competing phases and elements may have used any of our builds. Put on one zero, their energies agreed within 0.13 meV per atom in nine of ten, but about one magnetic run in fifty ended in another state."}, "notes": ["The moments are spins alone, and a site's is that within a sphere whose radius is about 0.4 of its atom's shortest bond.", "The values with spin–orbit coupling rest on a further run, with no atom moved and the spins started along c. All the others leave it out.", "The polarisation is averaged over about 0.1 eV.", "Moments that are too large can reverse the polarisation's sign, as they do in iron.", "r²SCAN puts the magnetic metals Cr, Fe and Co too low in energy beside many of their compounds, so one that has been made can seem unstable, most of all where that element is among its competing phases.", "In our tests r²SCAN made most magnetic metals' net moments too large, a few by over half. A weak moment can be several times too large, and even a large one may not be real."], "caution": "Some of these results are doubtful; see the notes after them.", "values": {"magnetic_order": "ferromagnetic", "kind_of_order_is_decided_in_this_method": true, "net_moment_μB_per_formula_unit": 1.53, "magnetisation_T": 0.21, "site_moments_μB": {"Ta": 0.03, "V": 0.13, "Co": 1.12}, "spin_polarisation_at_fermi_level_percent": 36, "with_spin_orbit": {"sizes_of_spin_moments_μB": {"Co": 1.09}, "net_spin_moment_μB_per_formula_unit": 1.45}, "without_it_on_the_same_k_points": {"sizes_of_spin_moments_μB": {"Co": 1.1}, "net_spin_moment_μB_per_formula_unit": 1.47}, "list_of_orders": [{"order": "parallel spins", "energy_meV_per_magnetic_atom": 0}, {"order": "spins opposed in half of the Co–Co pairs at 4.96 Å (no moment on V)", "energy_meV_per_magnetic_atom": 47}, {"order": "spins opposed in half of the Co–Co pairs at 4.96 Å", "energy_meV_per_magnetic_atom": 53}]}, "structure": {"cell": {"a": 4.956, "c": 12.165}, "sites": [["Ta", "6c", 0, 0, 0.3728], ["V", "9d", 0.5, 0, 0.5], ["Co", "3a", 0, 0, 0]], "relaxed_in": "r²SCAN", "starting_structure": "a calculated one from the Alexandria database"}, "ground_state": {"method": "r²SCAN", "program": "dft", "energy_above_hull_meV_per_atom": 20}, "notes_on_the_results": {"notes": ["By their coarse meshes of k-points, the list's energies can be several meV off.", "Another structure of this formula, one from our own calculations in space group P6_3/mmc, lies 9 meV per atom below the crystal.", "This is the lowest state found from 11 collinear starts. The list's distances and energies, per Co, are from rougher runs with fewer k-points, on the structure relaxed from parallel spins. With the two compared states relaxed and with the full k-points, the best other state lies 39 meV per Co higher. The list leaves out further states, from +53 up."]}}